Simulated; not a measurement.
{"formula": "Cr2Pt9Sb", "space_group": "P4/mmm", "property": "Bader charges", "method": {"name": "r²SCAN, with Bader's analysis of the density", "program": "our DFT code", "known_error": "In our tests on over 100 crystals, our DFT code's and VASP's mean charges of an element differed by 0.01 e in the median, and by about 0.3 e at most, in perchlorates, where our DFT code's match a calculation with all the electrons."}, "notes": ["Sites are numbered by element in the order of the structure's list, and are given only where an element's atoms differ by 0.05 e or more.", "A Bader charge is not an oxidation state: in a salt it's usually smaller, and in an alloy it also counts how the atoms share the space.", "Our own script averages the atoms' charges, and gives any maximum of the density on a bond between two like atoms of a non-metal or metalloid to those atoms.", "Electrons between the atoms, as in an electride, count as an atom's unless the density has a maximum there.", "The values leave out spin–orbit coupling.", "The remaining notes are on the crystal's structure and ground state.", "r²SCAN puts the magnetic metals Cr, Fe and Co too low in energy beside many of their compounds, so one that has been made can seem unstable, most of all where that element is among its competing phases.", "r²SCAN can give a metal moments that are too large, or that the real one lacks, and can choose the wrong order."], "caution": "The crystal's structure or ground state is in some doubt; see the notes after the results.", "values": {"mean_charges_e": {"Cr": 1.19, "Pt": -0.38, "Sb": 1.04}, "charges_of_unlike_sites_e": {"Pt1": -0.42, "Pt2": -0.41, "Pt3": -0.36, "Pt4": -0.36}, "mean_basin_volumes_Å3": {"Cr": 9.5, "Pt": 16.8, "Sb": 14.9}}, "structure": {"cell": {"a": 3.944, "c": 11.897}, "sites": [["Cr", "2g", 0, 0, 0.3421], ["Pt", "1c", 0.5, 0.5, 0], ["Pt", "2e", 0, 0.5, 0.5], ["Pt", "2h", 0.5, 0.5, 0.3377], ["Pt", "4i", 0, 0.5, 0.1763], ["Sb", "1a", 0, 0, 0]], "relaxed_in": "r²SCAN", "starting_structure": "a calculated one from the Alexandria database"}, "ground_state": {"method": "r²SCAN", "program": "our DFT code", "energy_above_hull_meV_per_atom": 36, "magnetic_order": "ferromagnetic", "kind_of_order_is_decided_in_this_method": false}, "notes_on_the_results": {"notes": ["The remaining notes are on the crystal's structure and ground state.", "The magnetic order is undecided, since the lowest states are too close to rank with confidence."]}, "run_times": {"this_property": ["Our DFT code, r²SCAN single point with Bader charges (12 atoms, 648 k-points, spin-polarised): 30 s on 16 vCPUs (AMD EPYC)."]}}